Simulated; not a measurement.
{"formula": "Ba4InIrO8", "space_group": "Cmmm", "property": "band gap and magnetic moments under pressure", "method": {"name": "r²SCAN, from cells of slightly less and more volume with the shape and atoms relaxed, at 0 K", "program": "dft", "known_error": "In our tests of r²SCAN on nine mostly stiff crystals without moments, the gap's dE/d ln V was on average 1.0 eV from the measured one and its dE/dP 7 meV per GPa, though a soft crystal's error per GPa can be many times that, and those tests say nothing of a magnet's slopes."}, "notes": ["The slopes leave out spin–orbit coupling, which can change them.", "The remaining notes are on the crystal's structure and ground state.", "The magnetic orders were compared without spin–orbit coupling, which is strong on Ir, and can change which is lowest.", "r²SCAN can choose the wrong magnetic order, or give one to a crystal that really has none."], "caution": "The crystal's structure or ground state is in some doubt; see the notes after the results.", "values": {"gap_slope_with_pressure_meV_per_GPa": -16.6, "gap_slope_with_log_volume_eV": 1.73, "least_direct_gap_slope_with_log_volume_eV": 2.07, "log_moment_slope_with_log_volume": 0.12, "hydrostatic_bulk_modulus_GPa": 104}, "structure": {"cell": {"a": 5.904, "b": 13.144, "c": 5.906}, "sites": [["Ba", "4i", 0, 0.3572, 0], ["Ba", "4j", 0, 0.1421, 0.5], ["In", "2a", 0, 0, 0], ["Ir", "2c", 0.5, 0, 0.5], ["O", "4i", 0, 0.1606, 0], ["O", "4j", 0, 0.3515, 0.5], ["O", "8o", 0.2582, 0, 0.2645]], "relaxed_in": "r²SCAN", "starting_structure": "a guess, made by putting other elements into another crystal's structure, and relaxing or resizing it with learned potentials"}, "ground_state": {"method": "r²SCAN", "program": "dft", "energy_above_hull_meV_per_atom": 0, "band_gap_eV": 0.34, "band_gap_with_spin_orbit_eV": 0.4, "magnetic_order": "antiferromagnetic"}, "notes_on_the_results": {"notes": ["With 1% less and more volume (steps of 0.01 in ln V), and the shape and atoms relaxed, in the same magnetic order, the pressure changes by +1.07 and −1.01 GPa, which is a bulk modulus of 104 GPa. Each 1% of volume changes a by 0.33%, b by 0.31% and c by 0.36%.", "The r²SCAN gap changes by −17 meV when squeezed and by +18 meV when stretched, so dE/d ln V is 1.73 eV and dE/dP is −16.6 meV per GPa.", "The least direct gap changes by −20 meV when squeezed and by +21 meV when stretched, so its dE/d ln V is 2.07 eV and its dE/dP is −19.9 meV per GPa.", "The integral of the spin density's size, which is 0.15 μB per atom, changes by −0.12% when squeezed and by +0.12% when stretched, so d ln m/d ln V is 0.12.", "The remaining notes are on the crystal's structure and ground state.", "Without a U, the gap in r²SCAN of a compound with moments on an open d shell can be several times too narrow.", "By the formula's charges, its Ir has four 5d electrons, and in an octahedron spin–orbit coupling usually leaves such an ion with no moment (J = 0). So the real crystal may well have no moments on Ir, and no order of them. In our tests K₂OsBr₆ and Ba₂YIrO₆ kept their moments even with the coupling, though both are really non-magnetic (Warzanowski et al., doi:10.1103/PhysRevB.108.125120, 2023; and Hammerath et al., arXiv:1707.06027, 2017)."]}, "run_times": {"this_property": ["r²SCAN relaxation in a fixed cell, 7 runs (28 atoms, 80 k-points, spin-polarised): from 25 s (1 step) to 62 s (5 steps) on 16 vCPUs (AMD EPYC), summing to 5.5 min.", "r²SCAN single point with band energies, 3 runs (28 atoms, 80 k-points, spin-polarised): from 33 s (bands at 42 k-points) to 47 s (bands at 52 k-points) on 16 vCPUs (AMD EPYC), summing to 1.9 min.", "Together these used 2.0 vCPU-hours."]}}